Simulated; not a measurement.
{"formula": "TaAl3", "space_group": "I4/mmm", "property": "Raman spectrum", "method": {"name": "harmonic modes at Γ, from force constants by perturbation theory in r²SCAN", "program": "The DFT code, with our own scripts for the modes and their symmetries", "known_error": "In our tests on 8 metals, half of 23 measured Raman lines were met within 2.1%, but three were 13 to 15% off."}, "notes": ["The lines' areas aren't calculated.", "The k-points can move a metal's low modes far: in our tests a denser mesh raised one by half in one metal, and made a large imaginary one real in another.", "The values leave out spin–orbit coupling."], "caution": "Some of these results are doubtful; see the notes after them.", "values": {"lines_allowed_by_symmetry": 2, "strongest_line_cm-1": null, "strongest_line_percent_of_area": null, "strongest_line_efficiency_1e-9_per_cm_per_sr": null, "total_efficiency_1e-9_per_cm_per_sr": null, "lines": [{"frequency_cm-1": 294, "symmetry": "B1g", "kinetic_energy_and_motion": "Al 100%"}, {"frequency_cm-1": 369, "symmetry": "Eg", "kinetic_energy_and_motion": "Al 100%"}], "optical_modes_by_where_symmetry_allows_them": {"Raman": "B1g + Eg", "infrared": "2A2u + 2Eu"}}, "structure": {"cell": {"a": 3.836, "c": 8.504}, "sites": [["Ta", "2a", 0, 0, 0], ["Al", "2b", 0, 0, 0.5], ["Al", "4d", 0, 0.5, 0.25]], "relaxed_in": "r²SCAN", "starting_structure": "a measured one from the Crystallography Open Database"}, "ground_state": {"method": "r²SCAN", "program": "dft", "energy_above_hull_meV_per_atom": 0, "magnetic_order": "none"}, "notes_on_the_results": {"notes": ["In r²SCAN the crystal has no gap, so any laser would be in resonance.", "A separate calculation of its harmonic spectrum, by frozen waves, found no imaginary mode at its own wavevectors."]}, "run_times": {"this_property": ["r²SCAN DFPT Γ-point phonons with their ground state (4 atoms, 3,200 k-points): 2.0 min on 16 vCPUs (AMD EPYC)."]}}